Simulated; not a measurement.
{"material": "amorphous La₆₄Sr₃₆ oxide", "nominal_atomic_percent": {"La": 27.59, "O": 56.9, "Sr": 15.52}, "how_its_cells_were_made": "The learned potential PET-MAD-S 1.6 cooled 6 melts of about 101 atoms (starting temperature 3500 to 4100 K) at 77 to 800 K/ps, with its pressure corrected to DFT's, to 45% of their starting temperature, and then to 300 K in a few ps. VASP, in r²SCAN+rVV10 without spin, then relaxed each glass's atoms and volume at 0 K. Springs kept the hot anions from pairing. So fast a quench leaves more disorder than a real glass has, and the composition may really crystallise or unmix.", "cell": "Number 5 of 6. One cell's values scatter about the glass's.", "atoms_in_the_cell": {"La": 28, "O": 58, "Sr": 16}, "structure": {"method": "A learned potential's quench, last relaxed in r²SCAN+rVV10 by our DFT code.", "cubic_cell_side_angstrom": 12.3, "positions_angstrom": {"La": [[7.1, 2.66, 4.82], [10.53, 3.3, 3.15], [10.58, 1.11, 11.21], [10.51, 7.75, 10.56], [12.23, 4.53, 11.61], [0.27, 6.54, 4.42], [3.82, 10.31, 0.52], [9.62, 4.48, 9.68], [7.41, 1.24, 1.21], [0.17, 8.49, 7.16], [3.6, 6.85, 6.53], [6.3, 11.35, 6.63], [4.02, 1.39, 11.99], [6.65, 10.27, 3.27], [12.29, 0.61, 5.6], [6.45, 5.35, 8.23], [5.86, 7.38, 0.33], [4.14, 0.59, 3.67], [10.52, 10.91, 8.54], [2.37, 3.25, 5.07], [9.95, 10.12, 4.95], [9.62, 5.17, 6.17], [10.54, 10.74, 1.47], [9.16, 1.75, 7.45], [4.08, 4.68, 10.86], [7.49, 10.81, 10.8], [2.15, 4.36, 1.43], [7.88, 4.59, 0.42]], "O": [[6.96, 1.3, 6.74], [1.91, 5.27, 5.93], [6.1, 0.18, 11.83], [1.33, 6.25, 2.39], [5.73, 9.38, 11.46], [1.92, 5.78, 11.62], [0.24, 2.58, 4.23], [11.93, 5.99, 9.72], [12.0, 12.29, 9.61], [8.07, 3.18, 2.5], [3.35, 0.11, 1.56], [10.17, 9.08, 6.99], [5.96, 7.22, 7.0], [12.02, 12.15, 0.36], [1.99, 0.08, 4.48], [6.57, 0.43, 3.23], [9.38, 2.81, 5.24], [3.25, 2.91, 2.75], [4.84, 10.83, 4.74], [11.63, 6.33, 6.56], [6.4, 5.56, 10.96], [6.58, 10.39, 8.67], [9.13, 9.42, 9.89], [8.82, 9.63, 2.69], [4.68, 2.45, 5.16], [4.6, 2.65, 9.81], [11.13, 8.69, 0.34], [3.81, 5.69, 8.76], [8.64, 6.22, 8.44], [2.68, 8.67, 7.85], [7.38, 6.43, 1.88], [4.62, 6.11, 4.39], [2.64, 8.98, 11.28], [10.53, 3.71, 7.66], [2.3, 3.01, 11.72], [4.25, 11.8, 7.56], [11.4, 11.8, 3.51], [9.0, 12.02, 0.29], [8.85, 2.8, 11.53], [2.19, 9.43, 1.84], [5.91, 2.98, 0.44], [11.78, 2.95, 10.13], [7.83, 3.47, 8.65], [9.93, 5.72, 11.98], [2.01, 8.2, 5.04], [8.96, 0.33, 9.51], [10.1, 12.11, 6.5], [2.95, 11.99, 10.78], [7.28, 4.83, 5.79], [12.08, 3.21, 1.33], [4.24, 5.79, 1.1], [11.37, 8.54, 3.85], [1.77, 2.23, 7.14], [7.57, 9.6, 5.37], [10.42, 5.47, 3.82], [5.24, 8.92, 2.04], [0.29, 10.61, 6.22], [12.14, 9.07, 9.44]], "Sr": [[6.91, 1.98, 10.22], [0.96, 10.09, 3.73], [7.93, 8.51, 7.82], [1.11, 7.81, 0.59], [0.88, 10.72, 11.02], [1.95, 7.31, 9.74], [6.74, 6.93, 4.72], [5.3, 4.4, 2.68], [4.18, 10.16, 9.42], [2.84, 10.54, 6.17], [3.41, 7.6, 3.01], [9.77, 7.33, 2.14], [4.35, 1.84, 7.55], [0.94, 1.05, 2.1], [0.46, 4.51, 7.83], [1.52, 1.56, 9.58]]}}, "density": {"method": "The volume that VASP's r²SCAN+rVV10 gave after the learned potential's quench.", "known_error": "It was 4% from the measured density (root mean square) in 45 oxide glasses and dense films.", "g_per_cm3": 5.55}, "thermal_conductivity": {"method": "Calculated by the harmonic theory of Allen and Feldman, in r²SCAN+rVV10 without spin, by our plane-wave PAW DFT code. That relaxed the cell's atoms again at its volume, to 0.003 eV/Å, and found its force constants by perturbation theory, at 500 eV and Γ. They were interpolated to 4×4×4 wavevectors, with the long-ranged forces of the Born charges. A mode's diffusivity sums its couplings to the others by the heat flux, and we gave that sum's delta function a Gaussian's standard deviation of 0.72 meV, which is four spacings of the lower half of the modes. The modes have Bose–Einstein statistics, and the structure is frozen at every temperature. Anharmonicity, the long free paths of sound waves, any electrons' heat and a film's interfaces are left out.", "known_error": "It usually reads low, and it failed its check on films. For about 55 bulk oxide glasses at room temperature, it gave a median 0.8 of the measured value, and 0.65 to 1.1 for eight in ten. About a quarter of those were measured as diffusivities, which we multiplied by our own heat capacities. For 19 oxide and nitride films the median was 0.8 too, but that range was 0.5 to 1.6, and it predicted the changes between one laboratory's films no better than assuming none. In–Zn and In–Ga–Zn oxides read 0.45 to 0.75, and no oxide of Hf or Zr could be checked. Other temperatures are nearly unchecked, and the cold values can be much lower still, as Si₃N₄'s was at 100 K.", "at_300_k_w_per_m_k": 0.697, "along_x_y_and_z_at_300_k_w_per_m_k": [0.685, 0.71, 0.696], "by_temperature_w_per_m_k": {"100 K": 0.448, "150 K": 0.563, "200 K": 0.63, "250 K": 0.671, "300 K": 0.697, "400 K": 0.726, "500 K": 0.741, "600 K": 0.75}}, "dielectric_response": {"method": "Perturbation theory in r²SCAN+rVV10 by our DFT code, on a shifted 2×2×2 mesh, with the ions' part from the harmonic modes at Γ. One soft mode can dominate that part in a cell.", "known_error": "These weren't themselves checked against measurements. In 356 oxide cells both constants were a median 2% above those of a method in VASP, whose static constant erred by about 25% against measured oxides. That one was 1.6 to 1.8 times too high for five of nine films with much La or Zr, and only 0.4 to 0.6 of the four highest measured constants, those of Nb₂O₅, SrTa₂O₆, LaLuO₃ and a bismuth borate.", "electronic_dielectric_constant": 3.95, "static_dielectric_constant": 20.7, "mean_born_charges_e": {"La": 3.91, "O": -2.56, "Sr": 2.43}}, "notes_on_the_results": {"remarks": ["2 of the 6 melts showed Bragg peaks at first, and ended amorphous only when cooled again, faster."]}, "run_times": ["r²SCAN+rVV10 relaxation, perturbation theory with a field and Allen–Feldman sums in our DFT code (102 atoms): 869 s on 16 vCPUs (AMD EPYC)."]}